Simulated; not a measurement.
{"formula": "PdP2O6", "space_group": "Pmna", "property": "Seebeck coefficient against doping and temperature", "of": {"carriers": "electrons"}, "method": {"name": "Boltzmann equation at a constant relaxation time, on r²SCAN's bands with spin–orbit coupling", "program": "The DFT code and BoltzTraP2 26.3.1", "known_error": "In our only tests with gaps over 1 eV in r²SCAN, on three oxides and TiCoSb, whose gaps reach 2.2 eV, it fell short of all 14 measured coefficients, typically by a third. Our checks add no k-points between the lines that a note describes, so a value can occasionally be off by several times what they show, above all where many bands cross near an edge, as in a supercell."}, "notes": ["Each mass is that of one parabolic band with as many electrons and the same conductivity or Seebeck coefficient.", "The values without an axis are for grains of all orientations side by side.", "While one sign of carrier conducts, the coefficient depends on how the relaxation time changes with energy, and not on its length. The second set of values has scattering in proportion to the density of states, which in doped crystals missed measurements by more, nearly always falling short, and sometimes had the wrong sign.", "Doping only moves the Fermi level in the static crystal's bands, which is crude at 10²¹ per cm³. Phonon drag and polarons are left out, and whether the crystal can be so doped or so heated isn't calculated.", "The remaining notes are on the crystal's structure and ground state.", "In our tests on compounds of Rh, Ir, Pd, Pt or Au with oxygen or a halogen, the gap in r²SCAN was typically 30 to 50% narrower than HSE06's, which may itself be too wide."], "caution": "Some of these results are doubtful; see the notes after them.", "values": {"net_doping_per_cm3": [1e+18, 1e+19, 1e+20, 1e+21], "seebeck_coefficient_microvolt_per_K": {"300 K": [-747, -548, -351, -158], "600 K": [-796, -598, -399, -199], "900 K": [-813, -614, -415, -214]}, "seebeck_coefficient_with_scattering_by_density_of_states_microvolt_per_K": {"300 K": [-710, -512, -315, -129], "600 K": [-775, -576, -378, -180], "900 K": [-798, -599, -401, -200]}, "seebeck_coefficient_by_axis_microvolt_per_K": {"a": {"300 K": [-720, -521, -323, -127], "600 K": [-771, -572, -374, -174], "900 K": [-793, -594, -396, -194]}, "b": {"300 K": [-775, -576, -378, -183], "600 K": [-814, -616, -417, -215], "900 K": [-824, -626, -427, -224]}, "c": {"300 K": [-777, -579, -381, -183], "600 K": [-814, -615, -417, -215], "900 K": [-824, -626, -427, -224]}}, "conductivity_over_relaxation_time_1e18_per_ohm_m_s": {"300 K": [0.0043, 0.043, 0.42, 3.8], "600 K": [0.0029, 0.029, 0.29, 2.6], "900 K": [0.0021, 0.021, 0.21, 1.9]}, "conductivity_over_relaxation_time_by_axis_1e18_per_ohm_m_s": {"a": {"300 K": [0.0065, 0.065, 0.63, 5.1], "600 K": [0.0035, 0.035, 0.35, 3.0], "900 K": [0.0023, 0.023, 0.23, 2.0]}, "b": {"300 K": [0.0056, 0.056, 0.56, 5.5], "600 K": [0.0045, 0.045, 0.45, 4.3], "900 K": [0.0035, 0.035, 0.35, 3.3]}, "c": {"300 K": [0.00072, 0.0072, 0.072, 0.72], "600 K": [0.00059, 0.0059, 0.059, 0.56], "900 K": [0.00046, 0.0046, 0.045, 0.43]}}, "fermi_level_above_the_conduction_band_bottom_eV": {"300 K": [-0.17, -0.11, -0.05, 0.02], "600 K": [-0.39, -0.27, -0.15, -0.03], "900 K": [-0.63, -0.45, -0.27, -0.08]}, "conductivity_mass_in_electron_masses": {"300 K": [6.6, 6.6, 6.7, 7.4], "600 K": [9.8, 9.8, 9.8, 11], "900 K": [14, 14, 14, 15]}, "seebeck_mass_in_electron_masses": {"300 K": [7.1, 7.1, 7.1, 6.6], "600 K": [5.2, 5.2, 5.2, 4.8], "900 K": [3.9, 3.9, 3.9, 3.6]}, "highest_power_factor_over_relaxation_time_1e10_W_per_m_K2_s": {"300 K": 9.6, "600 K": 10, "900 K": 8.8}, "doping_at_that_power_factor_per_cm3": {"300 K": 8e+20, "600 K": 1e+21, "900 K": 1e+21}, "seebeck_coefficient_at_that_power_factor_microvolt_per_K": {"300 K": -180, "600 K": -199, "900 K": -214}, "gap_of_these_bands_eV": 2.16}, "structure": {"cell": {"a": 12.493, "b": 4.583, "c": 4.271}, "sites": [["Pd", "2a", 0, 0, 0], ["P", "4f", 0.1722, 0.5, 0], ["O", "4g", 0.25, 0.3523, 0.25], ["O", "8i", 0.1135, 0.2642, 0.8287]], "relaxed_in": "r²SCAN", "starting_structure": "a measured one from the Crystallography Open Database"}, "ground_state": {"method": "r²SCAN", "program": "dft", "energy_above_hull_meV_per_atom": 0, "magnetic_order": "none"}, "notes_on_the_results": {"notes": ["The electrons are so heavy that they may hop rather than move in bands, which the calculation assumes.", "The bands have a gap of 2.16 eV, against a gap of 2.21 eV without spin–orbit coupling.", "The sums count the calculated bands' states within 1.2 eV of the band edges, with BoltzTraP2's limit on the Fermi function's argument (fd._FD_XMAX) set to 60. For the second set, our script finds the mean squared velocity at each energy in bins of 0.005 meV, on up to eight randomly shifted k-meshes.", "BoltzTraP2 interpolated the bands from 414 k-points that symmetry leaves distinct, and misses further points near the edges by about 1 meV. The crystal's lattice planes lie up to 12.5 Å apart, so each k-point near a band edge was put on a line of 16 across the zone, at right angles to those planes. As a check, the sums were repeated with lines of half as many, and with a Fourier series that is smoother from one line to the next, each time with other random shifts. That changes the given tables of Seebeck coefficients and conductivities by 5% or less, with a coefficient's size taken as at least 86 μV/K and at most 500.", "The highest power factor is sought among the dopings of 10¹⁷ to 10²¹ per cm³ that give the coefficient the carriers' own sign, and leave the Fermi level within 0.5 eV of the gap. At 600 and 900 K it is still rising at one of those limits."]}, "run_times": {"this_property": ["r²SCAN+SOC single point with band energies, 2 runs (18 atoms, 40 k-points): 20 s (bands at 44 k-points) and 26 s (bands at 69 k-points) on 16 vCPUs (AMD EPYC).", "r²SCAN+SOC single point with band energies, 2 runs (18 atoms, 40 k-points): 44 s (bands at 172 k-points) and 2.0 min (bands at 171 k-points) on 16 vCPUs (Intel Xeon).", "BoltzTraP2, band interpolation and Boltzmann transport, 3 runs (18 atoms, 10 bands): from 22 s (230 irreducible k-points) to 32 s (414 irreducible k-points) on 4 vCPUs (Intel Xeon), summing to 78 s.", "Together these used 61 vCPU-minutes."]}}